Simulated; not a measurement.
{"fragment": "MoO(H2O)N", "formula": "MoH2NO2", "face": "β-Mo₂N(001)", "about": "Part of a network of reactions for the thermal atomic layer deposition of Mo2N on itself. The slab was cut from the crystal at rev-vdW-DF2's lattice (a = 4.244, c = 7.987 Å), and is 10.3 Å thick, with its lowest 67% of atoms held and Mo and N outermost. In rev-vdW-DF2 it had the lowest surface energy of 12 endings with the film's own formula, of 8 low-index faces that aren't polar, each in its smallest cell. In rev-vdW-DF2's tests of this slab with Cl, CO and an adatom, a finer k-mesh than the energies' moved an energy of adsorption by up to 0.03 eV (1.3%), a wider cell (where the site was the same) by 0.01 eV (0.4%), and more held layers by 0.01 eV (0.6%), where the percentages are of those energies' mean size. In rev-vdW-DF2 3.5% of the bulk crystal's phonon modes are imaginary, down to 125i cm⁻¹, so it may distort, though this slab didn't. By that functional's static energies this ending would take up more N wherever the film is stable, so a lone fragment here binds to a face that would probably be partly covered. Vibrations are taken on a rigid slab, so by the reduced mass the stretch of a bond to one of its N, other than H's, can be a quarter or more too low. The film is taken to be this form of the crystal, though it may grow in another, or be amorphous.", "method": "Plane-wave PAW DFT. rev-vdW-DF2 made the structures and vibrations, from starts that learned potentials proposed, and r²SCAN+rVV10, optB88-vdW and RPBE are single points on those structures. optB88-vdW is close kin to rev-vdW-DF2, so their agreement shows little, and RPBE has no dispersion, so it binds large fragments too weakly. A star marks what is adsorbed. Each fragment is alone in its cell on a clean face, where a film that grows is crowded and rough. Energies are electronic, with no zero-point energy unless they say so. The slab is Mo72N36, with its lowest 72 atoms held, in a cell of 1.08 nm² by 27.5 Å, with a dipole correction. Its k-mesh is 2×2 shifted for structures and 3×3 shifted for energies, which are extrapolated from a Gaussian smearing of 0.2 eV. Each energy had a search for lower electronic states. rev-vdW-DF2's also tested for a magnet, and the other methods have spin only where it found one. Free molecules and solids were relaxed in rev-vdW-DF2 too, in cells and meshes of their own, and each method has one cutoff for them and the slab. Atoms count as bonded within 1.22 times the sum of their covalent radii plus 0.1 Å, and hollows of different stacking aren't told apart. Wavenumbers are with the slab held still, so by the reduced mass the stretch of a bond to one of its atoms is too low, by up to about half where that atom is much the lighter.", "search": "The learned potential PET-MAD relaxed 112 starts, which were made by docking it at random sites. It then tried 64 changes to the lowest. Another learned potential relaxed 144 more starts. DFT relaxed 5 of the proposed structures.", "known_errors": ["Against 9 binding energies of H, O and small molecules on Ru, Rh and Ir, derived from measurements, the mean absolute error was 0.33 eV (29% of the mean size) in rev-vdW-DF2, 0.49 (43%) in r²SCAN+rVV10, 0.33 (29%) in optB88-vdW and 0.29 (25%) in RPBE. In rev-vdW-DF2, all of them were too strong. RPBE's error is mostly that of NH₃ and two alkanes, which it binds too weakly or not at all. In rev-vdW-DF2, 7 differences between them of over 0.2 eV (0.61 on average) were 25% off, and 100% had the right sign. So rev-vdW-DF2 missed our pass mark (0.2 eV and 25%, with differences under 50% off and 85% right in sign). Trends between faces are barely tested. No measured case had a halogen, a precursor or a large ligand, or was on Mo or a compound.", "In all 26 whole reactions that were checked against tabulated enthalpies (of metal halides, carbonyls and RuO₄), all four methods put the way from the gaseous precursor to the film too far uphill, by a mean 1.6 to 1.9 eV a molecule (47% to 57% of the mean size). Their spread doesn't show this error, and how it's shared among the steps is unknown.", "A random 75 early fragments were searched again, about three times as hard and from another seed. In rev-vdW-DF2 that found a state over 0.1 eV lower (3% of a mean formation energy) in 6 of them, by at most 0.8 eV. The larger ones among them had had about 50 to 65 starts on PET-MAD, where later ones have 112."], "first_starts_that_became_something_else_on_PET-MAD": {"MoON* + H2O*": 2, "MoO(OH)* + NH*": 1}, "formation_energy_eV": {"reaction": "Mo(solid) + NH3(g) + 2 H2O(g) → MoO(H2O)N* + 2.5 H2(g)", "rev-vdW-DF2": -1.4, "r²SCAN+rVV10": -1.39, "optB88-vdW": -1.65, "RPBE": -0.19, "range": "1.46 eV, 126% of their mean size (0.26 eV without RPBE)", "signs": "agree"}, "in_rev-vdW-DF2": {"bonded": "Mo to 4 Mo; N to 2 Mo; O to 1 Mo", "bonds_to_the_slab_Å": {"Mo1–Mo(s)": [2.53, 2.85, 3.04, 3.45], "N2–Mo(s)": [2.09, 2.12], "O6–Mo(s)": [2.03]}, "own_bonds_Å": {"Mo1–N2": 1.81, "Mo1–O3": 2.22, "O3–H4": 0.98, "O3–H5": 0.99, "Mo1–O6": 1.83}, "bader_charge_e": -0.83, "bader_charges_e": {"Mo1": 1.34, "N2": -1.16, "O3": -1.16, "H4": 0.58, "H5": 0.58, "O6": -1.0}, "work_function_eV": {"clean": 4.15, "with_it": 3.76}, "d_band_centre_of_the_bonded_atoms_when_clean_eV": -0.3, "largest_move_of_a_slab_atom_Å": 0.22, "wavenumbers_cm-1": "62 99 125 136 191 225 248 307 351 403 435 515 604 687 775 1512 3276 3604", "poses_and_their_eV_above_it_on_the_structures_mesh": [["Mo to 4 Mo; N to 2 Mo; O to 1 Mo", 0.0], ["Mo to 4 Mo; N to 2 Mo; O to 1 Mo", 0.12], ["Mo to 4 Mo; N to 1 Mo; O to 1 Mo", 0.38], ["Mo to 3 Mo; N to 1 Mo; O to 2 Mo", 0.54]], "structure_Å": "Mo1 0.00 0.00 1.82; N2 -1.68 -0.41 1.27; O3 -0.16 1.93 2.91; H4 -1.00 2.09 3.37; H5 -0.09 2.61 2.19; O6 0.94 -1.58 1.83; Mo(s) 0.87 1.11 -0.28; Mo(s) -2.13 -1.74 -0.27; Mo(s) 0.85 -1.86 -0.17; Mo(s) -2.00 1.07 -0.20"}, "run_times": ["a search for a fragment's poses with the learned potential PET-MAD (114 atoms): 899 s on 16 vCPUs (AMD EPYC).", "relaxations with a learned potential, and not DFT (114 atoms): 39 s on one shared H100.", "rev-vdW-DF2 relaxation of a slab, 6 runs (108 to 114 atoms): 56 to 365 s each on 16 vCPUs (AMD EPYC, Intel Xeon).", "rev-vdW-DF2 single point on a slab, with a search for lower electronic states, 3 runs (108 to 114 atoms): 31 to 1,487 s each on 16 vCPUs (AMD EPYC, Intel Xeon).", "r²SCAN+rVV10 single point on a slab, with a search for lower electronic states, 2 runs (108 to 114 atoms): 227 to 304 s each on 16 vCPUs (AMD EPYC).", "optB88-vdW single point on a slab, with a search for lower electronic states, 2 runs (108 to 114 atoms): 80 to 95 s each on 16 vCPUs (AMD EPYC, Intel Xeon).", "RPBE single point on a slab, with a search for lower electronic states, 2 runs (108 to 114 atoms): 96 to 122 s each on 16 vCPUs (Intel Xeon).", "rev-vdW-DF2 force constants of an adsorbate by finite differences in the DFT code (114 atoms): 950 s on 16 vCPUs (Intel Xeon)."]}